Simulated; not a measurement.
{"formula": "C12H12Cl2N2O4S", "space_group": "P-1", "property": "spin–orbit splittings at the band edges", "method": {"name": "r²SCAN with spin–orbit coupling", "program": "dft", "known_error": "In our tests on 11 semiconductors with no atom heavier than tellurium, r²SCAN's split-off energies were typically 5% under the measured ones (in Carrier and Wei, arXiv:cond-mat/0403409), while its gaps are usually too narrow, and its spin splittings have had only one test against measurement (Sakano et al., arXiv:1205.3005)."}, "notes": ["The bands, and so the gap, were made self-consistent with spin–orbit coupling, with no atom moved.", "The crystal has an inversion, which with time reversal keeps every level twofold, so no band's spins are split.", "Coordinates of k are in the reciprocal axes of the conventional cell.", "The remaining notes are on the crystal's structure and ground state.", "In a crystal of molecules, the gap in r²SCAN+rVV10 was typically 35 to 45% narrower than by G₀W₀ in our tests."], "structure": {"cell": {"a": 6.501, "b": 7.792, "c": 13.286, "alpha": 82.43, "beta": 81.41, "gamma": 88.58}, "sites": [["C", "2i", 0.0262, 0.3258, 0.2867], ["C", "2i", 0.0475, 0.2975, 0.3897], ["C", "2i", 0.0881, 0.1296, 0.6031], ["C", "2i", 0.1018, 0.1153, 0.7069], ["C", "2i", 0.1865, 0.2822, 0.2123], ["C", "2i", 0.2305, 0.2247, 0.42], ["C", "2i", 0.251, 0.2002, 0.53], ["C", "2i", 0.2768, 0.1749, 0.7395], ["C", "2i", 0.3671, 0.2076, 0.242], ["C", "2i", 0.3891, 0.1793, 0.3452], ["C", "2i", 0.4291, 0.2561, 0.563], ["C", "2i", 0.4401, 0.2456, 0.6672], ["H", "2i", 0.0265, 0.9348, 0.2356], ["H", "2i", 0.0518, 0.9131, 0.4212], ["H", "2i", 0.0764, 0.6632, 0.5538], ["H", "2i", 0.0396, 0.252, 0.0882], ["H", "2i", 0.1374, 0.4529, 0.0869], ["H", "2i", 0.1412, 0.2374, 0.8785], ["H", "2i", 0.2545, 0.0389, 0.8842], ["H", "2i", 0.3016, 0.2873, 0.0593], ["H", "2i", 0.4043, 0.2196, 0.871], ["H", "2i", 0.4453, 0.6837, 0.4923], ["H", "2i", 0.4922, 0.1758, 0.1836], ["H", "2i", 0.4686, 0.8786, 0.6323], ["O", "2i", 0.0871, 0.6687, 0.0834], ["O", "2i", 0.2108, 0.8396, 0.9225], ["O", "2i", 0.2441, 0.9504, 0.0817], ["O", "2i", 0.4576, 0.7062, 0.0308], ["N", "2i", 0.1652, 0.3192, 0.1046], ["N", "2i", 0.2744, 0.1697, 0.8486], ["S", "2i", 0.2535, 0.7946, 0.0308], ["Cl", "2i", 0.2021, 0.586, 0.7483], ["Cl", "2i", 0.3494, 0.6666, 0.2933]], "relaxed_in": "r²SCAN+rVV10", "starting_structure": "a measured one from the Crystallography Open Database"}, "values": {"r²SCAN_gap_without_the_coupling_eV": 3.65, "r²SCAN_gap_with_the_coupling_eV": 3.65, "valence_top_at": "near k = (0.02, 0.06, −0.02)", "conduction_bottom_at": "zone-boundary point k = (0, 0.5, 0)", "valence_spin_splitting_meV": 0, "valence_spin_splitting_coefficient_α_eV_Å": 0, "conduction_spin_splitting_meV": 0, "conduction_spin_splitting_coefficient_α_eV_Å": 0}, "ground_state": {"method": "r²SCAN+rVV10", "program": "dft", "energy_above_hull_meV_per_atom": 223, "magnetic_order": "none"}, "notes_on_the_results": {"notes": ["Without the coupling, neither edge is a threefold level that lies clear of the other bands, so no split-off energy is given."]}, "run_times": {"this_property": ["r²SCAN single point, 2 runs (66 atoms): 6 s (18 k-points) and 14 s (72 k-points) on 16 vCPUs (AMD EPYC).", "r²SCAN single point with band energies, 2 runs (66 atoms, 18 k-points): 19 s (bands at 80 k-points) and 21 s (bands at 14 k-points) on 16 vCPUs.", "r²SCAN+SOC single point with band energies (66 atoms, 18 k-points, with a search for the band edges over many further k-points): 49 s on 16 vCPUs (Intel Xeon).", "Together these used 29 vCPU-minutes."]}}